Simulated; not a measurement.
{"formula": "Hf(AsO4)F", "space_group": "C2/m", "property": "lattice thermal conductivity", "of": {"temperature_K": 600}, "method": {"name": "the phonons' Boltzmann equation with three-phonon, four-phonon and isotope scattering, and wave-like tunnelling between branches, on forces from r²SCAN", "program": "The DFT code, phono3py 4.13 and FourPhonon 1.3, with our own scripts for the force constants", "known_error": "In our test of r²SCAN near 300 K on 7 crystals with such strongly damped phonons, it was typically a factor of 1.4 from the measured value, and mostly too low."}, "notes": ["The crystal is taken as perfectly ordered, and any mixing of its elements on one kind of site, as in a solid solution, would usually lower the conductivity, and greatly if their masses differ widely.", "The conductivity is a mean over directions, for the perfect lattice as it is at 0 K, whether or not that survives to this temperature.", "The force constants were fitted to the forces in 100 randomly displaced supercells, with Born charges found by perturbation theory with r²SCAN.", "The strongest bonds set the cubic forces' share, which says little of a loosely held atom.", "The carriers' medians are weighted by the heat that each mode carries, and that of the free path needn't be the product of the other two. These medians follow whichever modes still carry the heat, so more scattering can raise them.", "Branches are counted from the lowest at each wavevector.", "The phonons' mesh has 630 wavevectors, and a listed mode's share of the heat is that of all its equivalent wavevectors together. The modes nearest Γ also stand for the longer waves that the mesh misses, so their shares, and those of the lowest frequencies, depend on the mesh. The four-phonon rates are sampled at random, so the lifetime and share of a mode that is scattered mostly that way can be far off.", "Tunnelling between branches is in the conductivity, and is left out of the shares of the heat and of the medians.", "An element's sites are numbered in the order in which the structure lists them.", "Wavevectors q are in the reciprocal axes of the conventional cell.", "The values leave out spin–orbit coupling.", "The remaining notes are on the crystal's structure and ground state.", "The gap in r²SCAN is typically 20 to 30% too narrow, by our tests."], "caution": "Some of these results are doubtful; see the notes after them.", "values": {"conductivity_W_per_m_K": 2.6, "conductivity_by_axis_W_per_m_K": {"a": 2.7, "b": 2.4, "c": 2.4}, "principal_conductivities_W_per_m_K": [2.3, 2.4, 3.0], "isotopically_pure_conductivity_W_per_m_K": 2.6, "conductivity_in_100_nm_grains_W_per_m_K": 2.2, "conductivity_by_axis_within_one_100_nm_grain_W_per_m_K": {"a": 2.3, "b": 2.1, "c": 2.1}, "frequency_below_which_heat_is_carried_in_100_nm_grains_cm-1": {"50%": 68, "90%": 386}, "percent_of_heat_by_the_lowest_three_branches_in_100_nm_grains": 69, "lattice_thermal_diffusivity_mm2_per_s": 0.88, "isochoric_heat_capacity_MJ_per_m3_K": 2.93, "heat_carriers": {"median_free_path_nm": 12, "median_speed_km_per_s": 3.0, "median_lifetime_ps": 3.5, "percent_of_heat_capacity_that_carries_half_the_heat": 0.84}, "frequency_below_which_heat_is_carried_cm-1": {"50%": 60, "90%": 325}, "percent_of_heat_by_frequency_cm-1": {"0 to 100": 73, "100 to 200": 13, "200 to 300": 3, "300 to 400": 2, "400 to 500": 1, "500 to 600": 1, "600 to 700": 0, "700 to 800": 2, "over 800": 4}, "percent_of_heat_by_branch": {"1": 25, "2": 31, "3": 18, "4": 2, "5": 2, "6": 2, "7 to 42": 20}, "modes_that_carry_the_most_heat": [{"branch": 2, "at": "q = (0, 1/7, 1/9)", "equivalent_wavevectors": 4, "frequency_cm-1": 38, "speed_km_per_s": 4.8, "lifetime_ps": 12, "percent_of_heat": 3.0}, {"branch": 2, "at": "q = (0, 0, 1/9)", "equivalent_wavevectors": 2, "frequency_cm-1": 20, "speed_km_per_s": 3.4, "lifetime_ps": 39, "percent_of_heat": 2.4}, {"branch": 3, "at": "q = (0, 0, 1/9)", "equivalent_wavevectors": 2, "frequency_cm-1": 39, "speed_km_per_s": 6.4, "lifetime_ps": 9.8, "percent_of_heat": 2.2}, {"branch": 3, "at": "q = (0, 1/7, 0)", "equivalent_wavevectors": 2, "frequency_cm-1": 48, "speed_km_per_s": 6.3, "lifetime_ps": 7.6, "percent_of_heat": 2.1}, {"branch": 3, "at": "q = (1/5, 1/7, 0)", "equivalent_wavevectors": 4, "frequency_cm-1": 60, "speed_km_per_s": 5.3, "lifetime_ps": 6.0, "percent_of_heat": 2.0}, {"branch": 3, "at": "q = (1/5, 0, 0)", "equivalent_wavevectors": 2, "frequency_cm-1": 53, "speed_km_per_s": 6.5, "lifetime_ps": 6.1, "percent_of_heat": 1.9}, {"branch": 1, "at": "q = (1/5, 0, 0)", "equivalent_wavevectors": 2, "frequency_cm-1": 19, "speed_km_per_s": 2.3, "lifetime_ps": 45, "percent_of_heat": 1.7}, {"branch": 2, "at": "q = (1/5, 0, 0)", "equivalent_wavevectors": 2, "frequency_cm-1": 25, "speed_km_per_s": 3.1, "lifetime_ps": 24, "percent_of_heat": 1.7}], "heat_capacity_weighted_anharmonic_linewidth_percent_of_frequency": 6.1, "cubic_forces_at_classical_thermal_displacements_percent_of_harmonic": 19, "four_phonon_percent_of_heat_carrying_phonons_scattering": 18, "tunnelling_percent_of_conductivity": 21}, "structure": {"cell": {"a": 8.796, "b": 6.658, "c": 6.416, "beta": 107.49}, "sites": [["Hf", "4i", 0.2153, 0, 0.1179], ["As", "4i", 0.3503, 0, 0.7064], ["O", "4i", 0.2308, 0, 0.4533], ["O", "4i", 0.4565, 0, 0.2644], ["O", "8j", 0.1962, 0.3142, 0.1401], ["F", "4i", 0.0239, 0, 0.8335]], "relaxed_in": "r²SCAN", "starting_structure": "a calculated one from the Alexandria database"}, "ground_state": {"method": "r²SCAN", "program": "dft", "energy_above_hull_meV_per_atom": 0, "magnetic_order": "none"}, "notes_on_the_results": {"notes": ["The direction of the lowest principal value lies 25° from c.", "The conductivity would be 23% higher without four-phonon scattering, and unchanged in the relaxation-time approximation.", "Our own correction for the longest sound waves, which phono3py's mesh samples poorly, gives 10% of the conductivity.", "The grains' walls are taken to scatter every phonon. The conductivity in grains includes 0.55 W/(m K) of tunnelling, which was calculated again with the walls' scattering added to the modes' widths. The values by axis within one grain include tunnelling.", "Tunnelling isn't calculated again for the mean values without four-phonon scattering and with one isotope of each element, but is held at 0.55 W/(m K).", "By the fitted force constants, the lowest optical mode at Γ is 92 cm⁻¹, with 76% of its kinetic energy on O (39% on O2 and 32% on O3) and 21% on F; and the lowest mode of the waves that double the cell, at q = (0, 0, 1/2), is 49 cm⁻¹, moving the atoms mostly along b, with 48% of its kinetic energy on Hf, 28% on O (18% on O2) and 22% on As. A mode can be low because its atoms are heavy, so these shares needn't show which atom is held most loosely.", "At 600 K its phonons are strongly damped. Heat then also shifts their frequencies, which is left out, and can change the value by a third or more.", "A separate calculation of its harmonic spectrum, by frozen waves, found no imaginary mode at its own wavevectors."]}, "run_times": {"this_property": ["Drawing of randomly displaced supercells: 2 s on 4 vCPUs (AMD EPYC).", "r²SCAN single point, 56 runs: from 11 s (42 atoms, 4 k-points) to 27 s (70 atoms, 4 k-points) on 4 vCPUs (AMD EPYC), summing to 19 min.", "r²SCAN single point, 48 runs: from 8 s (56 atoms, 2×2×2 k-mesh) to 18 s (70 atoms, 12 k-points) on 16 vCPUs (AMD EPYC), summing to 9.9 min.", "r²SCAN DFPT permittivity and Born charges with their ground state (14 atoms, 48 k-points, further k-points of its own for the field's response): 14 s on 16 vCPUs (AMD EPYC).", "phono3py and FourPhonon, phonon Boltzmann transport with three-phonon scattering and randomly sampled four-phonon processes, after a fit of force constants to given forces (14 atoms, 630 three-phonon q-points): 5.2 min on 16 vCPUs (AMD EPYC).", "Together these used 5.4 vCPU-hours."]}}